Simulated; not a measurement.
{"formula": "Zr3Ru4Sn", "space_group": "R-3m", "property": "Mössbauer parameters", "of": {"nucleus": "119Sn"}, "method": {"name": "r²SCAN", "program": "dft", "known_error": "In our tests its isomer shifts missed 27 measured ones by 0.12 mm/s on average, and its splittings were typically a quarter off, and too large for tin(II)."}, "notes": ["The parameters are for atoms at rest. Velocities are for the γ ray of 23.87 keV. The splitting has the sign of eQVzz, for the excited level's tabulated quadrupole moment Q of −132 mb (Stone, IAEA, INDC(NDS)-0833, 2021).", "The isomer shift is against CaSnO₃ or SnO₂, from the density at the nucleus by a straight line that is fitted to the measured shifts of 27 sites. How well it ranks similar crystals hasn't been tested.", "Spin–orbit coupling is left out, which can move the gradients at and beside Sn. In our tests it moved some heavy elements' by next to nothing, and Bi's in Bi₂Se₃ by over half.", "The remaining notes are on the crystal's structure and ground state.", "In an intermetallic compound, boride, carbide or silicide of a transition metal, the gap in r²SCAN can be too wide as well as too narrow."], "structure": {"cell": {"a": 4.578, "c": 22.55}, "sites": [["Zr", "3a", 0, 0, 0], ["Zr", "6c", 0, 0, 0.247], ["Ru", "6c", 0, 0, 0.1227], ["Ru", "6c", 0, 0, 0.3736], ["Sn", "3b", 0, 0, 0.5]], "relaxed_in": "r²SCAN", "starting_structure": "a calculated one from the Alexandria database"}, "values": {"sites": {"Sn": {"isomer_shift_mm_per_s": 1.33, "quadrupole_splitting_mm_per_s": -0.14, "Vzz_1e21_V_per_m2": 1.72, "asymmetry": 0, "Vzz_axis": "along c (towards a neighbouring Ru)"}}}, "ground_state": {"method": "r²SCAN", "program": "dft", "energy_above_hull_meV_per_atom": 1, "magnetic_order": "none"}, "notes_on_the_results": {"notes": ["By Löwdin's projections, Sn's valence shell holds 1.28 s and 2.92 p electrons, of which the p orbital along the axis of Vzz holds 0.96 electrons, and the two across it 0.98 each on average. These counts move charge from anions to cations, so they compare only between sites with like neighbours, and to about 0.03 electron. In our tests an imbalance of under 0.2 electron followed the gradient poorly. In a few test crystals an s electron was worth about +3.6 mm/s of shift, and a p electron −0.4."]}, "run_times": {"this_property": ["r²SCAN single point with electric field gradients (8 atoms, 256 k-points): 9 s on 4 vCPUs (AMD EPYC).", "r²SCAN single point (8 atoms, 256 k-points): 11 s on 4 vCPUs (AMD EPYC).", "Together these used 80 vCPU-seconds."]}}